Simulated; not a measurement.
{"formula": "Cu3SbSe3", "space_group": "Pnma", "property": "the band gap in LAK, TASK, mTASK or HLE17, semilocal stand-ins for a hybrid", "method": {"name": "a meta-GGA made for gaps, starting from the crystal as relaxed in r²SCAN", "program": "VASP 6.6.1", "settings": {"functional": "HLE17"}, "run_in": "HLE17", "in_general": "Each meta-GGA is self-consistent on the ground state's structure and magnetic order, without spin–orbit coupling. Against measured gaps, our mean signed errors for s–p semiconductors and for insulators over 4.5 eV were: TASK +0.1 and −0.5 eV, mTASK +0.4 and +0.5, LAK −0.2 and −2.4, HLE17 −0.3 and −1.7, and r²SCAN −0.6 and −2.5. All were low for oxides with empty d shells, and TASK averaged −0.7 in oxides and fluorides. VASP gives the levels, and our own scripts find the band edges. Any check in GPAW calls Libxc through a wrapper of our own for LAK and HLE17, and makes some of its PAW files afresh.", "caveats": ["HLE17's authors scaled its exchange and correlation empirically, partly to match semiconductors' measured band gaps, and this crystal may have been among those used."]}, "structure": {"cell": {"a": 8.017, "b": 10.604, "c": 6.829}, "sites": [["Cu", "4c", 0.209, 0.25, 0.0532], ["Cu", "8d", 0.1034, 0.0508, 0.2269], ["Sb", "4c", 0.2472, 0.25, 0.6165], ["Se", "4c", 0.0089, 0.25, 0.3555], ["Se", "8d", 0.1576, 0.0598, 0.8449]], "relaxed_in": "r²SCAN", "starting_structure": "a measured one from the Crystallography Open Database"}, "values": {"band_gap_in_HLE17_in_eV": 0.92, "excess_of_the_least_direct_gap_over_the_band_gap_in_HLE17_in_eV": 0.16}, "notes_on_the_results": {"notes": ["Band gap in HLE17, by VASP, on the structure that r²SCAN gave: 0.92 eV, indirect, from Γ to a point near k = (0, 0.22, 0.25). At their nearest, the two edges' k-points lie 0.27 Å⁻¹ apart. The least direct gap is 1.08 eV, at a point near k = (0.18, 0, 0). Here k is in the reciprocal axes of the conventional cell.", "Band gap in r²SCAN itself, by our DFT code in the ground state: 0.73 eV, indirect, from Γ to the zone-boundary point k = (0, 0.5, 0.5)."]}, "run_times": {"this_calculation": ["VASP, HLE17 ground state and band-edge search (28 atoms, 36 k-points): 75 min on 16 vCPUs (AMD EPYC)."]}}